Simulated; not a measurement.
{"formula": "CdSiAsP", "space_group": "Cc", "property": "point defect", "of": {"defect": "As on P's site"}, "method": {"name": "DD-RSH-CAM supercell at one k-point, with the atoms held where r²SCAN left them after a search in PBEsol, and corrected for its size", "program": "VASP 6.6.1, with our DFT code for the band gap and the permittivities, and pydefect 0.10.1 for the correction"}, "notes": ["Charges from +4 to −2 were calculated, in a supercell of 48 atoms whose images lie 10.6 Å apart. There, at one mean-value k-point, away from Γ, VASP relaxed 24 defect structures with PBEsol, and then, with r²SCAN, the best at each charge that the defect held. A relaxation stops, often at its first step in the second functional, once it is predicted to gain under 4 meV more in the first or 8 meV in the second, and that gain is counted. One that runs out of steps may have up to 50 meV left. The size correction (after Kumagai and Oba) uses a static permittivity of 12.5 to 13.2 by axis.", "An electron that might trap itself beside it wasn't sought. Only the nearest neighbours are listed, so longer bonds may be left out.", "The remaining notes are on the crystal's structure and ground state.", "The gap in r²SCAN is typically 20 to 30% too narrow, by our tests."], "structure": {"cell": {"a": 8.217, "b": 8.213, "c": 6.694, "beta": 127.05}, "sites": [["Cd", "4a", 0, 0.1332, 0], ["Si", "4a", 0.0128, 0.38, 0.5], ["As", "4a", 0.1545, 0.1443, 0.7493], ["P", "4a", 0.1121, 0.3991, 0.251]], "relaxed_in": "r²SCAN", "starting_structure": "a calculated one from the Open Quantum Materials Database"}, "values": {"host_band_gap_eV": 1.84, "stable_charges": [0], "transition_levels": []}, "ground_state": {"method": "r²SCAN", "program": "our DFT code", "energy_above_hull_meV_per_atom": 3, "magnetic_order": "none"}, "notes_on_the_results": {"notes": ["VASP then ran DD-RSH-CAM on two of the defect's structures and on the perfect cell, with the atoms held. Those are the states that were stable in r²SCAN or might become so, and the hybrid hasn't tested any other charge. The valence-band top is the perfect cell's highest level, moved by r²SCAN's step from its k-point to the true top, and the gap of 1.8 eV is DD-RSH-CAM's by our DFT code. DD-RSH-CAM's share of exact exchange falls from 100% at short range to 10% at long range, which is the inverse of the crystal's electronic permittivity, and is half way between at 0.4 Å.", "The defect is neutral at every Fermi level, with no level found in the gap. No positive state was found to be stable in the gap (though the crossing (+1/0) lies only 0.32 eV inside the valence band). No negative state was found to be stable in the gap.", "Counting from the valence-band top, the study from r²SCAN's energies, in HSE06's gap of 1.8 eV, has no level in the gap.", "At a charge of 0, it has 2 Si at 2.35 Å and 2 Cd at 2.64 Å, where P had 2 Si at 2.26 Å and 2 Cd at 2.57 Å."], "on_the_method": {"known_error": "This sort of defect wasn't checked systematically, but donors' levels deeper than 0.1 eV were 0.4 eV from measured ones on average, and anion vacancies' 0.2 eV."}}, "run_times": {"this_property": ["Our DFT code, r²SCAN DFPT permittivity and Born charges with their ground state (8 atoms, 128 k-points, further k-points of its own for the field's response): 58 s on 16 vCPUs (AMD EPYC).", "Our DFT code, RPA@r²SCAN dielectric matrix at one q-point with its ground state (8 atoms, 4 k-points, 752 empty bands, 150 eV screening cutoff): 20 s on 16 vCPUs (AMD EPYC).", "Our DFT code, DD-RSH-CAM single point (8 atoms, 80 k-points): 1.7 min on 16 vCPUs (AMD EPYC).", "Our DFT code, DD-RSH-CAM's screened stand-in single point with band energies (8 atoms, 80 k-points, bands at 4 k-points): 1.7 min on 16 vCPUs (AMD EPYC).", "Our DFT code, r²SCAN single point (8 atoms, 60 k-points): 10 s on 4 vCPUs (AMD EPYC).", "Our DFT code, HSE06 single point with band energies (8 atoms, 80 k-points, bands at 4 k-points): 86 s on 16 vCPUs (AMD EPYC).", "Our DFT code, r²SCAN single point with band energies (8 atoms, 5×5×5 k-mesh, bands at 4 k-points): 13 s on 4 vCPUs (AMD EPYC).", "Our DFT code, r²SCAN DFPT Γ-point phonons, permittivity and Born charges with their ground state (8 atoms, 128 k-points, further k-points of its own for the field's response): 90 s on 16 vCPUs (AMD EPYC).", "pydefect, finite-size charge corrections, 26 runs: 2 to 3 s each on 4 vCPUs (AMD EPYC), summing to 63 s.", "Its runs, timed or not, include those on the perfect crystal, and the semilocal search for the defect's structures."]}}